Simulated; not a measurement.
{"formula": "Ti4GaSn", "space_group": "C2/m", "property": "Bader charges", "method": {"name": "r²SCAN, with Bader's analysis of the density", "program": "our DFT code", "known_error": "In our tests on over 100 crystals, our DFT code's and VASP's mean charges of an element differed by 0.01 e in the median, and by about 0.3 e at most, in perchlorates, where our DFT code's match a calculation with all the electrons."}, "notes": ["A Bader charge is not an oxidation state: in a salt it's usually smaller, and in an alloy it also counts how the atoms share the space.", "Our own script averages the atoms' charges, and gives any maximum of the density on a bond between two like atoms of a non-metal or metalloid to those atoms.", "Electrons between the atoms, as in an electride, count as an atom's unless the density has a maximum there.", "The values leave out spin–orbit coupling."], "caution": "The crystal's structure or ground state is in some doubt; see the notes after the results.", "values": {"mean_charges_e": {"Ti": 0.62, "Ga": -1.19, "Sn": -1.3}, "mean_basin_volumes_Å3": {"Ti": 14.1, "Ga": 21.0, "Sn": 25.7}}, "structure": {"cell": {"a": 9.64, "b": 3.64, "c": 6.198, "beta": 108.51}, "sites": [["Ti", "4i", 0.3315, 0, 0.6761], ["Ti", "4i", 0.3343, 0, 0.1561], ["Ga", "2a", 0, 0, 0], ["Sn", "2c", 0, 0, 0.5]], "relaxed_in": "r²SCAN", "starting_structure": "a calculated one from the Alexandria database"}, "ground_state": {"method": "r²SCAN", "program": "our DFT code", "energy_above_hull_meV_per_atom": 72, "magnetic_order": "none"}, "notes_on_the_results": {"notes": ["The remaining notes are on the crystal's structure and ground state.", "Another structure of this formula, one from OQMD in space group P-6m2, lies 31 meV per atom below the crystal."]}, "run_times": {"this_property": ["Our DFT code, r²SCAN single point with Bader charges (6 atoms, 972 k-points): 51 s on 4 vCPUs (Intel Xeon)."]}}